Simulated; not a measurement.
{"property": "capture of carriers at a defect's level", "host": "α-quartz SiO₂", "formula": "SiO2", "space_group": "P3_221", "defect": "Al on a site of Si next to Mg on a site of Si", "symbol": "Al_Si–Mg_Si", "level": "(-2/-3)", "method": "Every value is calculated by DFT, and not measured, in our plane-wave PAW DFT code. Each is under its method's name: the screened hybrid HSE06; DD-r²SCAN, which is r²SCAN with a share of 1/ε∞ = 0.417 of unscreened exact exchange; the middle-range hybrid HISS; or plain r²SCAN, whose gap is too narrow. The cell has 144 sites, on r²SCAN's lattice, with one mean-value k-point and smooth cutoffs centred on 510 eV (HSE06 and HISS) and 540 eV (DD-r²SCAN and r²SCAN). Each charge's start came from a search of many sites, shapes and spins in r²SCAN and HSE06, on an earlier build. HSE06 relaxed those starts. To find two states that a downhill path joins, one charge's structure is then given the other charge and relaxed. Each method relaxed both states at those spins, and followed each along the line through the minima, with closed shells kept unpolarised. Lower electronic states were searched for at both minima's structures, and not at the other points. The points take a looser SCF tolerance than the default, which moved a test's energy by under 0.2 meV. Where the carrier leaves its orbital on the defect, the difference of the two curves is extended as a straight line. Levels have Kumagai and Oba's correction (Phys. Rev. B 89, 195205), and count from that method's own band edges. The ions beyond the cell are added, as a second vibration that a point charge displaces, to the relaxation energies, Huang–Rhys factors, light, barriers and cross-sections. Cross-sections follow Alkauskas, Yan and Van de Walle (Phys. Rev. B 90, 075202), on each method's anharmonic curves. All take HSE06's electron–phonon coupling with the bands within 26 meV of the edge, uncorrected for the cell's charge, and a point charge's Sommerfeld factor at HSE06's harmonic mean mass. That analysis is by our own code. There is no spin–orbit coupling, dispersion term, vibrational entropy or narrowing of the gap by vibrations.", "lab_check": {"result": "This kind missed most of the marks that were set before it was compared with measurements. Only its levels passed. The figures are HSE06's, mostly for Si, Ge and GaN, and no gate oxide or silicon nitride was checked.", "levels": "Passed in HSE06 and DD-r²SCAN, and missed in the other two. 55 of 57 were found, and missed by 0.13 eV on average (10% of the gap), and by up to 0.67. DD-r²SCAN's missed by 0.13, HISS's by 0.18 and r²SCAN's by 0.28. Differences within a host missed by 0.14 eV, which is 90% of their mean size, though those over 0.2 eV had the right sign in 93% of pairs. The only three in oxides (Ga₂O₃ and ZnO) were all about 0.4 eV too shallow (34 to 71% of their depth). HSE06's gaps of GaN and AlN are 8% too narrow, and the other hybrids' 5 to 16% too wide. Oxides' gaps may be further off.", "relaxation_energies": "Missed. 20 were too large by 0.17 eV on average (53% of the measured mean), as an offset and not a factor, and the other hybrids' were larger still. In GaN about 0.07 eV of that comes from how the measured ones are defined. Changes within a host were good to 28%, and those over 0.1 eV had the right sign in 96% of pairs. Ten phonon energies were 37% too low, largely as they leave out the ions beyond the cell.", "light": "Missed. All 16 energies were too low, by 0.45 eV on average (17%; DD-r²SCAN's missed by 12% and HISS's by 11%) and by up to 1.3 in ZnO, though changes over 0.2 eV within a host all had the right sign. Ten widths in GaN were within 11% on average, but their order was unreliable.", "cross_sections": "Missed badly. 30 of 44 got a value. The 16 that release under three times their relaxation energy were off by a median factor of 10, and by up to 10⁵. The other 14 were off by a median factor of about 6,000, and by up to 10¹⁰ or more, nearly all too low, as were all 7 at attractive centres.", "barriers": "Missed. The cross-sections' own had a value for only 11, which missed by 0.02 eV on average, or as much as their size. Of the 16 classical barriers on the curves, 8 were under 0.1 eV, and the rest were 0.12 to 2.3 eV. So a high barrier or a small cross-section here doesn't show that the real capture is slow."}, "known_error": "A random sample, of 69 levels of 25 defects, was repeated in HSE06 in a cell about twice as large, at one k-point. In gaps over 2 eV the levels moved by 0.3% of the gap on average, the relaxation energies by 1.5% of their mean and the barriers by 5% of theirs. In narrower gaps those were 1.3%, 7% and 27%, the last mostly in a few cases. Cross-sections typically moved under twofold, but at worst by over 10⁵ (in Ge). By the later, fuller set of those repeats, about one in nine distances between the minima, and one in seven Huang–Rhys factors, moved by 10% or more. Searching 26 crossings in all coordinates changed their barriers by about 20% of their mean, and lowered 5 by over 0.1 eV. In a small cell, VASP's HSE06 repeated 172 sums of the two relaxation energies to 0.3% of their mean in the wider gaps, and to 0.5% in the narrower. In one more it ended in another electronic state, and was 55% higher. A barrier that rests on an extended curve is rough. Searching 61 defects again, with three times the random moves, found a lower state at 7 of their 183 stable charges (4%).", "definitions": "Q is the mass-weighted distance along the straight line from the higher charge's minimum (x = 0) to the lower's (x = 1). A charge's relaxation energy is its energy at the other's structure above its own minimum. Its phonon energy is from the cell's curvature along Q about that minimum, and its Huang–Rhys factor counts the phonons in its relaxation. A barrier on the curves is the least classical energy at which the two states meet, with the carrier at its band's edge. Tunnelling or a crossing off the line can make a real activation energy far lower, and a repulsive centre's field adds to it. Marcus's is (released − λ)²/4λ, for the mean relaxation energy λ, where the two are within twofold. A capture is inverted if it releases more than the final charge's relaxation energy. Light's energies are vertical ones, between the level and that band's edge. They're given where they lie in the gap and both charges keep the carrier on the defect, and don't show that it glows. A width is at half height, for a Gaussian. It takes one vibration along the line for all those in the cell, and so is narrower than they would give wherever soft and stiff ones both take part. A cross-section is for direct capture by many phonons alone, into one final structure, and is the coefficient over √(3kT/m), with the density-of-states mass. It leaves out capture through excited or hydrogen-like states, other vibrations, Auger capture and light, so a real one can be far larger. The carrier is taken to be in its band, though many oxides trap holes by themselves. A host's atom between the sites, with an empty site beside it, has sometimes just swung aside by about 1 Å, with its bonds whole. A small v is a vacancy.", "notes_with_values_in_HSE06_unless_they_name_another_method": ["Some of these results are doubtful; see the notes after them."], "band_gap_eV": {"HSE06": 7.82, "DD-r²SCAN": 10.58, "HISS": 8.97, "r²SCAN": 6.61}, "level_above_valence_band_eV": {"HSE06": 5.31, "DD-r²SCAN": 7.36, "HISS": 6.13, "r²SCAN": 4.37}, "distance_between_the_minima_u½Å": {"HSE06": 2.95, "DD-r²SCAN": 2.91, "HISS": 2.97, "r²SCAN": 2.96}, "longest_move_of_an_atom_Å": {"HSE06": 0.23, "DD-r²SCAN": 0.22, "HISS": 0.23, "r²SCAN": 0.23}, "part_of_each_relaxation_energy_from_ions_beyond_the_cell_eV": 0.33, "states": [{"charge": -2, "net_spin_μB": 1, "structure_in_HSE06": "One Mg lies 0.32 Å from a 4-fold site of Si, with 4 O at 1.86 to 1.99 Å. One Al lies on a 4-fold site of Si, with 4 O at 1.71 to 1.78 Å. Those two atoms are 3.36 Å apart.", "relaxation_energy_eV": {"HSE06": 1.31, "DD-r²SCAN": 1.42, "HISS": 1.42, "r²SCAN": 1.09}, "phonon_energy_meV": {"HSE06": 30, "DD-r²SCAN": 31, "HISS": 31, "r²SCAN": 28}, "Huang_Rhys_factor": {"HSE06": 35.0, "DD-r²SCAN": 37.0, "HISS": 38.0, "r²SCAN": 30.0}}, {"charge": -3, "net_spin_μB": 0, "structure_in_HSE06": "One Mg lies on a 4-fold site of Si, with 4 O at 1.86 to 1.92 Å. One Al lies on a 4-fold site of Si, with 4 O at 1.67 to 1.77 Å. Those two atoms are 3.06 Å apart.", "relaxation_energy_eV": {"HSE06": 1.41, "DD-r²SCAN": 1.49, "HISS": 1.48, "r²SCAN": 1.31}, "phonon_energy_meV": {"HSE06": 34, "DD-r²SCAN": 36, "HISS": 35, "r²SCAN": 32}, "Huang_Rhys_factor": {"HSE06": 35.0, "DD-r²SCAN": 35.0, "HISS": 36.0, "r²SCAN": 34.0}}], "electron_capture": {"reaction": "Al_Si–Mg_Si(-2) + e⁻ → Al_Si–Mg_Si(-3)", "centre": "repulsive", "energy_released_eV": {"HSE06": 2.52, "DD-r²SCAN": 3.22, "HISS": 2.84, "r²SCAN": 2.23}, "Marcus's_barrier_eV": {"HSE06": 0.24, "DD-r²SCAN": 0.54, "HISS": 0.33, "r²SCAN": 0.22}, "emitted_light_eV": {"HSE06": 1.1, "DD-r²SCAN": 1.74, "HISS": 1.36, "r²SCAN": 0.92}, "its_width_at_0_K_eV": {"HSE06": 0.64, "DD-r²SCAN": 0.66, "HISS": 0.66, "r²SCAN": 0.63}, "absorbed_light_that_frees_the_carrier_eV": {"HSE06": 3.83, "DD-r²SCAN": 4.65, "HISS": 4.26, "r²SCAN": 3.33}, "doubts_on_the_cross_section": "A point charge overstates the repulsion of so heavy or weakly screened a carrier.", "direct_multiphonon_cross_section_at_300_K_cm²": {"HSE06": "under 1e-24", "DD-r²SCAN": "under 1e-24", "HISS": "under 1e-24", "r²SCAN": "under 1e-24"}, "in_HSE06": {"coupling_eV_per_u½Å": 0.013, "coupling_taken_at": "Al_Si–Mg_Si(-3)", "Sommerfeld_factor_at_300_K": 1.3e-08}}, "hole_capture": {"reaction": "Al_Si–Mg_Si(-3) + h⁺ → Al_Si–Mg_Si(-2)", "centre": "attractive", "energy_released_eV": {"HSE06": 5.31, "DD-r²SCAN": 7.36, "HISS": 6.13, "r²SCAN": 4.37}, "barrier_rests_on_an_extended_curve_in": "HSE06, DD-r²SCAN, HISS and r²SCAN", "barrier_on_the_curves_eV": {"HSE06": "over 2.5", "DD-r²SCAN": "over 2.5", "HISS": "over 2.5", "r²SCAN": "over 2.5"}, "Marcus's_barrier_eV": {"HSE06": "over 2.5", "DD-r²SCAN": "over 2.5", "HISS": "over 2.5", "r²SCAN": 2.09}, "emitted_light_eV": {"HSE06": 4.0, "DD-r²SCAN": 5.93, "HISS": 4.71, "r²SCAN": 3.28}, "its_width_at_0_K_eV": {"HSE06": 0.62, "DD-r²SCAN": 0.65, "HISS": 0.65, "r²SCAN": 0.56}, "absorbed_light_that_frees_the_carrier_eV": {"HSE06": 6.72, "DD-r²SCAN": 8.84, "HISS": 7.61, "r²SCAN": 5.69}, "doubts_on_the_cross_section": "In HSE06 the capture releases over three times its relaxation energy, where one vibration gives far too little, and other routes usually take over. An attractive centre often captures much faster through its hydrogen-like states.", "direct_multiphonon_cross_section_at_300_K_cm²": {"HSE06": "under 1e-24", "DD-r²SCAN": "under 1e-24", "HISS": "under 1e-24", "r²SCAN": "under 1e-24"}, "in_HSE06": {"coupling_eV_per_u½Å": 0.028, "coupling_taken_at": "Al_Si–Mg_Si(-2)", "Sommerfeld_factor_at_300_K": 190.0}}, "agreement_between_methods": {"the_level_lies": {"in the gap's upper half": "HSE06, DD-r²SCAN, HISS and r²SCAN"}, "the_lower_barrier_on_the_curves_is": {"the electron's": "HSE06, DD-r²SCAN, HISS and r²SCAN"}, "the_electron's_capture_is": {"inverted": "HSE06, DD-r²SCAN, HISS and r²SCAN"}, "the_hole's_capture_is": {"inverted": "HSE06, DD-r²SCAN, HISS and r²SCAN"}, "range_of_λ_among_the_hybrids_as_percent_of_its_mean": 7}, "atoms_in_HSE06": {"orbital_that_takes_the_carrier": "By Löwdin's projections at x = 0.5 and one k-point, which can make like atoms differ, it has 86% on O4 (mostly p), and 0% on the half of the atoms that is furthest from the defect.", "bonds_and_near_distances_that_change_most_Å_from_-2_to_-3": ["O4–Mg1 1.994 → 1.863", "O4–Al1 1.781 → 1.668", "O2–Al1 1.716 → 1.774", "O3–Al1 1.717 → 1.774", "O5–Mg1 1.856 → 1.910", "O6–Mg1 1.857 → 1.905"], "columns": "atom | place at x = 0, in Å from the defect's middle | move to x = 1, in Å | moments at x = 0 and 1, in μB | Bader charges likewise", "nearest_atoms": ["Mg1 | -0.42 1.32 0.96 | -0.06 -0.14 -0.13 | 0.01 0.00 | 1.75 1.74", "Al1 | 0.42 -1.32 -0.96 | -0.12 0.16 -0.03 | 0.03 0.00 | 2.58 2.57", "O1 | -0.54 -2.62 -1.52 | -0.01 0.02 0.01 | 0.00 0.00 | -1.68 -1.68", "O2 | 1.40 -1.84 0.35 | -0.06 0.05 -0.05 | 0.00 0.00 | -1.68 -1.68", "O3 | 1.37 -0.62 -2.21 | 0.10 -0.13 -0.06 | 0.03 0.00 | -1.67 -1.68", "O4 | -0.70 -0.01 -0.51 | -0.03 0.13 -0.19 | 0.87 0.00 | -0.91 -1.68", "O5 | -1.09 2.88 0.21 | -0.10 0.02 0.17 | 0.01 0.00 | -1.66 -1.65", "O6 | 1.37 1.41 1.43 | -0.07 0.03 0.01 | 0.00 0.00 | -1.66 -1.66", "O7 | -1.47 0.44 2.24 | 0.03 0.05 0.10 | 0.02 0.00 | -1.64 -1.66"]}, "curves_in_HSE06": {"columns": "x | Q in u½Å | the cell's energy in eV above its own minimum, of Al_Si–Mg_Si(-2) | of Al_Si–Mg_Si(-3). Brackets mark a point that the curve leaves out, as one charge's electrons are changing their state there or before it, and a dash one that wasn't obtained.", "points": ["-1.70 | -5.01 | 2.606 | 6.759", "-1.25 | -3.68 | 1.402 | 4.853", "-0.81 | -2.39 | 0.596 | 3.271", "-0.38 | -1.13 | 0.135 | 1.988", "0.00 | 0.00 | 0.000 | 1.081", "0.25 | 0.74 | 0.059 | 0.624", "0.50 | 1.47 | 0.240 | 0.284", "0.75 | 2.21 | 0.547 | 0.073", "1.00 | 2.95 | 0.978 | 0.000", "1.35 | 3.98 | 1.755 | 0.149", "1.70 | 5.00 | (2.660) | 0.608", "2.05 | 6.04 | – | 1.404", "2.42 | 7.13 | – | 2.600"]}, "host_crystal": {"primitive_cell_Å": ["4.9192 0.0000 0.0000", "-2.4596 4.2602 0.0000", "0.0000 0.0000 5.4160"], "supercell_matrix": [[-2, 1, 0], [-2, -3, 0], [2, 1, 2]], "nearest_image_Å": 13, "means_over_directions_in_r²SCAN": {"optical_permittivity": 2.4, "static_permittivity": 4.5, "mean_longitudinal_optical_phonon_meV": 124}, "masses_of_one_band_and_valley_in_HSE06": {"electron": {"density_of_states": 0.49, "harmonic_mean": 0.49}, "hole": {"density_of_states": 4.2, "harmonic_mean": 3.0}}}, "notes_on_the_results": {"notes_with_values_in_HSE06_unless_they_name_another_method": ["This Al_Si–Mg_Si(-3) lies 0.40 eV above the lowest that was found at that charge, and so is metastable. The level between the two charges' lowest states is at 4.91 eV from the valence band's edge.", "In the search for starts this pair at -2 and -3 lay above its separated parts at every Fermi level, so there it isn't bound, and would last only while they can't move.", "In HSE06, DD-r²SCAN, HISS and r²SCAN the charge correction of Al_Si–Mg_Si(-3) is large or fits poorly, so the level is less sure.", "A level that involves a strongly relaxed state can depend on the cell. "]}, "run_times": ["HSE06 relaxation and search for lower electronic states in our DFT code, 4 runs (144 atoms): 17 to 42 s each on one H100.", "HSE06 in our DFT code: both charges' relaxations, the points of both curves, and the searches for lower electronic states (144 atoms): 152 s on one H100.", "HSE06 relaxation of the perfect supercell, and band edges in the primitive cell, in our DFT code (144 atoms): 15 s on one H200.", "HSE06 electron–phonon couplings with the band edges in our DFT code (144 atoms): 117 s on one H100.", "DD-r²SCAN in our DFT code: both charges' relaxations, the points of both curves, and the searches for lower electronic states (144 atoms): 228 s on one H100.", "DD-r²SCAN relaxation of the perfect supercell, and band edges in the primitive cell, in our DFT code (144 atoms): 14 s on one H200.", "HISS in our DFT code: both charges' relaxations, the points of both curves, and the searches for lower electronic states (144 atoms): 211 s on one H100.", "HISS relaxation of the perfect supercell, and band edges in the primitive cell, in our DFT code (144 atoms): 24 s on one H200.", "r²SCAN in our DFT code: both charges' relaxations, the points of both curves, and the searches for lower electronic states (144 atoms): 547 s on 32 vCPUs (AMD EPYC 9755).", "r²SCAN relaxation of the perfect supercell, and band edges in the primitive cell, in our DFT code (144 atoms): 10 s on 32 vCPUs (AMD EPYC)."]}